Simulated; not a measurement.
{"formula": "AgInZrS4", "space_group": "Imma", "property": "Bader charges", "method": {"name": "r²SCAN, with Bader's analysis of the density", "program": "our DFT code", "known_error": "In our tests on over 100 crystals, our DFT code's and VASP's mean charges of an element differed by 0.01 e in the median, and by about 0.3 e at most, in perchlorates, where our DFT code's match a calculation with all the electrons."}, "notes": ["Sites are numbered by element in the order of the structure's list, and are given only where an element's atoms differ by 0.05 e or more.", "A Bader charge is not an oxidation state: in a salt it's usually smaller, and in an alloy it also counts how the atoms share the space.", "Our own script averages the atoms' charges, and gives any maximum of the density on a bond between two like atoms of a non-metal or metalloid to those atoms.", "The remaining notes are on the crystal's structure and ground state.", "r²SCAN puts Cu's and Ag's filled d levels too high, so such a compound's gap is typically 0.6 to 1.1 eV too narrow, and can close."], "values": {"mean_charges_e": {"Ag": 0.5, "In": 1.46, "Zr": 2.23, "S": -1.05}, "charges_of_unlike_sites_e": {"S1": -1.1, "S2": -0.99}, "mean_basin_volumes_Å3": {"Ag": 22.4, "In": 15.3, "Zr": 12.6, "S": 27.2}}, "structure": {"cell": {"a": 7.541, "b": 7.606, "c": 11.089}, "sites": [["Ag", "4e", 0, 0.25, 0.621], ["In", "4a", 0, 0, 0], ["Zr", "4c", 0.25, 0.25, 0.25], ["S", "8h", 0, 0.0195, 0.2469], ["S", "8i", 0.2334, 0.25, 0.0151]], "relaxed_in": "r²SCAN", "starting_structure": "a calculated one from the Alexandria database"}, "ground_state": {"method": "r²SCAN", "program": "our DFT code", "energy_above_hull_meV_per_atom": 17, "magnetic_order": "none"}, "run_times": {"this_property": ["Our DFT code, r²SCAN single point with Bader charges (14 atoms, 5×5×5 k-mesh): 26 s on 4 vCPUs (AMD EPYC)."]}}